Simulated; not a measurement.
{"formula": "RbTeS3", "space_group": "P-1", "property": "relaxed structure and formation energy", "method": {"name": "r²SCAN+rVV10", "program": "dft", "known_error": "On compounds with a large volume per atom in our tests, it missed measured formation enthalpies by 0.06 eV per atom and volumes by 1.7% on average. Its competing phases and elements may have used any of our builds. Put on one zero, their energies agreed within 0.13 meV per atom in nine of ten, but about one magnetic run in fifty ended in another state."}, "notes": ["A learned potential took the relaxation's first steps, and DFT finished it. No distortion of lower symmetry was looked for, except any that an order of spins or orbitals brings, so the crystal may be unstable against one.", "The values with spin–orbit coupling rest on a further run, with no atom moved. All the others leave it out.", "The hull is built from a list of measured and predicted phases of these elements, in the same method. Most of those were relaxed by a learned potential and then loosely by DFT, which in a few left the potential's cell as it was.", "A label such as S1 counts that element's sites, in the structure's order.", "The formation energy is relative to bcc Rb, trigonal Te and orthorhombic S₈.", "The gap in r²SCAN+rVV10 is typically 20 to 30% too narrow, by our tests."], "structure": {"cell": {"a": 6.636, "b": 6.312, "c": 8.403, "alpha": 69.32, "beta": 69.66, "gamma": 65.97}, "sites": [["Rb", "2i", 0.0111, 0.3089, 0.3464], ["Te", "2i", 0.2988, -0.0115, 0.8771], ["S", "2i", 0.0654, 0.8472, 0.2037], ["S", "2i", 0.3228, 0.3174, 0.9247], ["S", "2i", 0.4944, 0.139, 0.5434]], "relaxed_in": "r²SCAN+rVV10", "before_relaxation": {"source": "a calculated one from the Alexandria database", "space_group": "P-1", "cell": {"a": 6.875, "b": 6.918, "c": 8.398, "alpha": 65.68, "beta": 71.7, "gamma": 69.18}, "sites": [["Rb", "2i", 0.0561, 0.3104, 0.317], ["Te", "2i", 0.2864, 0.0025, 0.8761], ["S", "2i", 0.052, 0.8539, 0.22], ["S", "2i", 0.3364, 0.3023, 0.904], ["S", "2i", 0.4982, 0.1234, 0.5423]]}}, "values": {"formation_energy_eV_per_atom": -0.524, "energy_above_hull_meV_per_atom": 6, "cohesive_energy_eV_per_atom": 3.04, "band_gap_eV": 1.59, "gap_is_direct": false, "least_direct_gap_eV": 1.61, "density_g_per_cm3": 3.52, "volume_Å3_per_atom": 29.2, "magnetic_order": "none", "formation_energy_with_spin_orbit_eV_per_atom": -0.517, "band_gap_with_spin_orbit_eV": 1.57, "least_direct_gap_with_spin_orbit_eV": 1.59, "dimensions_of_bonding": 3, "is_polar": false, "nearest_neighbours_Å": {"S–S": 2.09, "Te–S": 2.32, "Rb–S": 3.31}, "neighbours": {"Rb": "9 S at 3.31 to 3.85 Å and 1 Rb at 3.87 Å", "Te": "4 S at 2.32 to 2.68 Å", "S1": "2 Te at 2.45 and 2.68 Å (94° apart) and 3 Rb (1 at 3.31, 1 at 3.37 and 1 at 3.46 Å)", "S2": "1 Te at 2.32 Å and 2 Rb at 3.33 and 3.42 Å", "S3": "1 S at 2.09 Å, 1 Te at 2.65 Å (S–S–Te 97°) and 4 Rb at 3.51 to 3.85 Å"}, "shortest_distances_of_other_pairs_Å": {"Rb–Te": 4.1}, "lowest_mixture_of_other_formulas": [{"formula": "Rb2TeS3", "space_group": "P2_1/c", "share_of_atoms": 0.6, "formation_energy_eV_per_atom": -0.882, "structure_is_by_analogy": true}, {"formula": "S", "share_of_atoms": 0.3}, {"formula": "Te", "share_of_atoms": 0.1}], "energy_above_that_mixture_meV_per_atom": 5}, "notes_on_the_results": {"notes": ["Through its 4 S, Te shares an edge with 1 Te. That count leaves out Rb.", "The crystal lies 6 meV per atom above another structure of this formula, one built by analogy in space group P2_1/c. That structure has a formation energy of −0.530 eV per atom and 28.7 Å³ per atom, and is listed with 20 atoms in its primitive cell. On its own mesh of k-points, that structure's gap is 1.5 eV in r²SCAN+rVV10.", "No moments survive from a start with parallel spins.", "The band gap is indirect, from a point near k = (0.1, 0.09, −0.36) to a point near k = (0.56, 0.52, 0.2). The least direct gap lies at a point near k = (0.52, 0.52, 0.13). Here k is in the reciprocal axes of the conventional cell."]}, "run_times": {"relaxation_and_ground_state": ["The learned potential PET-MAD, first guess at the structure, which DFT may not use (10 atoms): 14 s on 4 vCPUs (AMD EPYC).", "r²SCAN+rVV10 single point, 3 runs (10 atoms): from 11 s (36 k-points) to 35 s (144 k-points) on 4 vCPUs (Intel Xeon), summing to 58 s.", "r²SCAN+rVV10 relaxation, 2 runs (10 atoms): 3 s (48 k-points, 2 steps) and 5 s (36 k-points, 11 steps) on one H100 GPU.", "r²SCAN+rVV10 single point with band energies (10 atoms, 48 k-points, bands at 156 k-points): 11 s on 16 vCPUs (Intel Xeon).", "r²SCAN+rVV10 single point with band energies, 2 runs (10 atoms, 48 k-points): 11 s (bands at 68 k-points) and 12 s (bands at 30 k-points) on 4 vCPUs (Intel Xeon 6975P-C).", "r²SCAN+rVV10+SOC single point with band energies (10 atoms, 36 k-points, bands at 16 k-points): 11 s on 16 vCPUs (Intel Xeon).", "Together these used 12 vCPU-minutes and 8 s of an H100."]}}